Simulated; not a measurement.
{"step": "Ir(hfac)(CO)2* + O* → Ir(hfac)(CO)* + CO2*", "abbreviations": {"hfac": "hexafluoroacetylacetonate, C5HO2F6"}, "face": "Ir(211)", "about": "Part of a network of reactions for the thermal atomic layer deposition of Ir on itself. The slab was cut from the crystal at rev-vdW-DF2's lattice (a = 3.859 Å), and is 8.5 Å thick, with its lowest 50% of atoms held. It has (111) terraces three atoms wide, between (100) steps. In rev-vdW-DF2's tests of this slab with Cl, CO and an adatom, a finer k-mesh than the energies' moved an energy of adsorption by up to 0.008 eV (0.4%), a wider cell (where the site was the same) by 0.009 eV (0.5%), and more held layers by 0.02 eV (1.2%), where the percentages are of those energies' mean size.", "method": "Plane-wave PAW DFT in our DFT code. rev-vdW-DF2 made the structures and vibrations, from starts that learned potentials proposed, and r²SCAN+rVV10, optB88-vdW and RPBE are single points on those structures. optB88-vdW is close kin to rev-vdW-DF2, so their agreement shows little, and RPBE has no dispersion, so it binds large fragments too weakly. A star marks what is adsorbed. Each fragment is alone in its cell on a clean face, where a film that grows is crowded and rough. Energies are electronic, with no zero-point energy unless they say so. The slab is Ir120, with its lowest 60 atoms held, in a cell of 1.82 nm² by 27.5 Å, with a dipole correction. Its k-mesh is 2×2 shifted for structures and 2×2 shifted for energies, which are extrapolated from a Gaussian smearing of 0.2 eV. Each energy had a search for lower electronic states. rev-vdW-DF2's also tested for a magnet, and the other methods have spin only where it found one. Wavenumbers are with the slab held still, so by the reduced mass the stretch of a bond to one of its atoms is too low, by up to about half where that atom is much the lighter. Reactants and products are each at their lowest found, and apart, from runs that aren't among those timed here. For a metal complex that any cycle doses, a whole silane, H2, O2, O3 and N2O, that is only among the forms in which it lands from the gas. Atoms count as bonded within 1.22 times the sum of their covalent radii plus 0.1 Å, and hollows of different stacking aren't told apart.", "search": "The learned potential PET-MAD began 36 scans and 80 guesses with the bonds half made, and refined the lowest. Another learned potential climbed from 32 copies of the lowest tops. DFT tried 1 of the lowest paths, and a lower one may exist. Moves between sites and conformers are taken to be faster than the step. One calculator jumped between all these structures, which is the likely cause of any warning on its trajectory's energy.", "known_errors": ["Against 15 barriers of small molecules on Ru, Rh, Ir and NiAl, derived from measurements (three are those of functionals that match molecular beams, one of them RPBE), the mean absolute error was 0.41 eV (46% of the mean size) in rev-vdW-DF2, 0.50 (55%) in r²SCAN+rVV10, 0.35 (39%) in optB88-vdW and 0.16 (18%) in RPBE. On average rev-vdW-DF2 put the 7 from the gas 0.56 eV (77%) too low, the 5 splittings on the surface 0.29 eV (31%) too low and the 3 recombinations 0.28 eV (22%) too high. In rev-vdW-DF2, 29 differences between them of over 0.2 eV (0.87 on average) were 58% off, and 86% had the right sign. So rev-vdW-DF2 missed our pass mark (0.2 eV and 25%, with differences under 50% off and 85% right in sign). RPBE met it. Trends between faces are barely tested. No measured case had a halogen, a precursor or a large ligand, or was on Mo or a silicide.", "In all 26 whole reactions that were checked against tabulated enthalpies (of metal halides, carbonyls and RuO₄), all four methods put the way from the gaseous precursor to the film too far uphill, by a mean 1.6 to 1.9 eV a molecule (47% to 57% of the mean size). Their spread doesn't show this error, and how it's shared among the steps is unknown.", "A random 162 steps were searched again on PET-MAD alone, about three times as hard and from another seed. In rev-vdW-DF2 its top was over 0.1 eV lower (about 14% of a typical barrier) in 24, and that much higher in 11. Only 10 of the lower ones were converged saddles that lead to the products, and those were at most 0.5 eV lower.", "As a test of the program alone, VASP made r²SCAN+rVV10 single points on the same structures for 1099 steps of smaller fragments without spin. Its barriers differed from our DFT code's by a mean 0.004 eV (0.6% of their mean size), and by at most 0.03."], "outcome": "On the lowest proposed path DFT couldn't converge this step's saddle, so the barrier is only an estimate, which may be too high or too low. The top is no stationary point: DFT relaxed it with its reacting coordinates held where PET-MAD's path was highest, and with springs on any other bond within the adsorbate that was about to part. ", "reaction_energy_eV": {"rev-vdW-DF2": 0.5, "r²SCAN+rVV10": 0.53, "optB88-vdW": 0.54, "RPBE": 0.5, "range": "0.04 eV, 8% of their mean size (0.04 eV without RPBE)", "signs": "agree"}, "in_rev-vdW-DF2": {"apart": {"Ir(hfac)(CO)2*": "Ir to 5 Ir; C to 1 Ir (×4); O to 1 Ir", "O*": "O to 2 Ir", "Ir(hfac)(CO)*": "Ir to 5 Ir; O to 1 Ir; C to 1 Ir (×3)", "CO2*": "C to 1 Ir; O to 1 Ir"}, "at_the_top": {"bonds_to_the_slab_Å": {"Ir1–Ir(s)": [2.6, 2.68, 2.72, 2.75, 2.8], "C2–Ir(s)": [1.94], "C4–Ir(s)": [2.05], "O6–Ir(s)": [2.05], "C7–Ir(s)": [2.17], "C8–Ir(s)": [2.19], "O20–Ir(s)": [2.02, 2.08]}, "own_bonds_Å": {"C2–O3": 1.16, "Ir1–C4": 2.02, "C4–O5": 1.18, "O6–C7": 1.32, "C7–C8": 1.48, "C8–C10": 1.45, "Ir1–O11": 2.22, "C10–O11": 1.27, "C10–C12": 1.55, "C12–F13": 1.34, "C12–F14": 1.36, "C12–F15": 1.35, "C7–C16": 1.54, "C16–F17": 1.35, "C16–F18": 1.36, "C16–F19": 1.35}, "bader_charge_e": -1.5, "bader_charges_e": {"Ir1": 0.33, "C2": 1.06, "O3": -1.08, "C4": 0.81, "O5": -1.04, "O6": -0.94, "C7": 0.62, "C8": -0.11, "C10": 0.83, "O11": -1.08, "C12": 1.75, "F13": -0.64, "F14": -0.64, "F15": -0.61, "C16": 1.76, "F17": -0.64, "F18": -0.61, "F19": -0.64, "O20": -0.73}, "work_function_eV": {"clean": 5.53, "with_it": 5.97}, "d_band_centre_of_the_bonded_atoms_when_clean_eV": -2.06, "largest_move_of_a_slab_atom_Å": 0.18, "wavenumbers_cm-1": "359i 33 43 44 50 52 55 61 75 82 94 101 128 130 140 146 199 206 220 236 242 275 289 312 317 338 384 399 404 413 419 427 436 444 482 509 540 551 574 611 624 669 709 770 811 886 985 1049 1065 1077 1103 1118 1175 1214 1309 1385 1406 1802 1930 3046"}}, "notes": ["Whatever has over nine atoms other than H is in a wider cell than the rest. Each energy is taken against its own cell's clean slab."], "run_times": ["a search for a fragment's poses with the learned potential PET-MAD (139 atoms): 3,022 s on 16 vCPUs (AMD EPYC).", "a search for a step's saddles with the learned potential PET-MAD (140 atoms): 13,478 s on 16 vCPUs (Intel Xeon).", "rev-vdW-DF2 search for a saddle and its ends in our DFT code, with the learned potential PET-MAD choosing the steps (140 atoms): 16,876 s on 16 vCPUs (AMD EPYC).", "rev-vdW-DF2 relaxation of a slab in our DFT code (120 atoms): 117 s on 16 vCPUs (AMD EPYC).", "rev-vdW-DF2 single point on a slab in our DFT code, with a search for lower electronic states, 3 runs (120 to 140 atoms): 104 to 790 s each on 16 vCPUs (AMD EPYC).", "r²SCAN+rVV10 single point on a slab in our DFT code, with a search for lower electronic states, 2 runs (120 to 140 atoms): 311 to 378 s each on 16 vCPUs (AMD EPYC).", "optB88-vdW single point on a slab in our DFT code, with a search for lower electronic states, 2 runs (120 to 140 atoms): 120 to 143 s each on 16 vCPUs (AMD EPYC).", "RPBE single point on a slab in our DFT code, with a search for lower electronic states, 2 runs (120 to 140 atoms): 76 to 116 s each on 16 vCPUs (AMD EPYC).", "searches for saddles and their ends with a learned potential, and not DFT (140 atoms): 37 s on one shared H100.", "rev-vdW-DF2 force constants of an adsorbate by finite differences in our DFT code, 4 runs (140 atoms): 1,420 to 3,140 s each on 16 vCPUs (AMD EPYC, Intel Xeon)."]}